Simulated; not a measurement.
{"formula": "Ti6CoP2", "space_group": "P-62m", "property": "orbital make-up of the electronic states", "method": {"name": "r²SCAN, with Löwdin's projections of the states", "program": "our DFT code", "known_error": "In our tests on 61 crystals, our DFT code and VASP agreed within 0.05 eV on a centre and 1 point on a share nine times in ten, but another choice of orbitals often changes a share by 10 to 60% of itself, and typically moves a centre by 0.1 eV, or by 0.3 for an early metal's d and 0.7 for a metal's p."}, "notes": ["Our DFT code projects the states on free atoms' orbitals, made orthogonal by Löwdin's method, and our own script averages over energy, so counts and shares are approximate.", "A shell's centre is the mean energy of the middle 80% of its filled states, over all its element's atoms, and its marks are the means around their 10% and 90% points. Its count includes its share of the bonds, so a formally empty shell has one too.", "Energies are from the Fermi level, and states are counted down to −12 eV, or −17 for Ti 3d and P 3p. A shell may have gaps between its marks, so its centre is a mean and needn't be a level. Weight in a distant band can pull a mark far out, and the centre too.", "Densities of states are of both spins, and are converged to about 5%, except beside narrow peaks and in dips. Those at the Fermi level are averaged over about 0.1 eV, so beside a steep edge they take in its tail.", "The rest of the states lies in shells that aren't named, such as most elements' outer s, or in no orbital, as between the atoms. Most metals' empty p shells aren't projected on, so their neighbours' counts and shares take in part of that weight.", "The remaining notes are on the crystal's structure and ground state.", "r²SCAN puts the magnetic metals Cr, Fe and Co too low in energy beside many of their compounds, so one that has been made can seem unstable, most of all where that element is among its competing phases."], "caution": "The crystal's structure or ground state is in some doubt; see the notes after the results.", "structure": {"cell": {"a": 6.814, "c": 3.281}, "sites": [["Ti", "3f", 0.4144, 0, 0], ["Ti", "3g", 0.7466, 0, 0.5], ["Co", "1a", 0, 0, 0], ["P", "2d", "1/3", "2/3", 0.5]], "relaxed_in": "r²SCAN", "starting_structure": "a calculated one from the Open Quantum Materials Database"}, "values": {"filled_shells": {"Ti 3d": {"electrons_per_atom": 3.0, "centre_eV": -1.66, "lower_mark_eV": -4.4, "upper_mark_eV": -0.3}, "Co 3d": {"electrons_per_atom": 7.9, "centre_eV": -2.31, "lower_mark_eV": -2.9, "upper_mark_eV": -0.9}, "P 3p": {"electrons_per_atom": 3.9, "centre_eV": -4.18, "lower_mark_eV": -5.7, "upper_mark_eV": -2.0}}, "states_at_the_fermi_level_per_eV_per_atom": 0.61, "mean_states_per_eV_per_atom_in_ranges_from_the_fermi_level": {"−1.5 to 0 eV": 0.98, "−0.3 to 0 eV": 0.72, "0 to 0.3 eV": 0.65, "0 to 1.5 eV": 0.77}, "shares_at_the_fermi_level_percent": {"Ti 3d": 79, "Co 3d": 10, "P 3p": 1, "the rest": 10}, "states_at_the_fermi_level_per_eV_per_atom_of_its_element": {"Ti 3d": 0.72, "Co 3d": 0.52, "P 3p": 0.039}}, "ground_state": {"method": "r²SCAN", "program": "our DFT code", "energy_above_hull_meV_per_atom": 51, "magnetic_order": "antiferromagnetic"}, "notes_on_the_results": {"notes": ["Within 1.5 eV of the Fermi level the density of states, per eV and atom and averaged over about 0.1 eV, is highest (1.36) at −0.40 eV. It stays above half of that from −1.28 to −0.12 eV. Within 1.5 eV of the Fermi level it is lowest (0.48) at +0.60 eV.", "The remaining notes are on the crystal's structure and ground state.", "DFT often gives a metal weak moments that the real one lacks, so this one's may not be real."]}, "run_times": {"this_property": ["Our DFT code, r²SCAN single point with density of states (18 atoms, 6×6×6 k-mesh, 12×12×12 k-mesh for the density of states, spin-polarised): 2.2 min on 16 vCPUs (AMD EPYC)."]}}